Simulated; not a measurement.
{"material": "P4/mmm PdHg(110) on P-3m1 PtSe₂(0001)", "family": "joints between two conductors", "design": {"substrate": "PtSe2", "film": "PdHg", "fit": 1}, "method": "One abrupt interface between two stoichiometric slabs in vacuum, at 0 K, with the film strained to the substrate. Indices are on the axes of each space group's standard setting. Each crystal was relaxed beforehand in r²SCAN+rVV10 in VASP. The learned potential PET-MAD ranked its faces and endings, and with D3 chose the arrangement, and but for magnetic metals and some other magnets set the film's thinning and inner displacements and each slab's far face, which DFT holds as they are. r²SCAN+rVV10 in our DFT code (PAW, 480 eV, dipole correction) relaxed up to 6 Å on each side of the interface, and the same atoms of each slab alone, for up to three pairs of endings. The values are those of the pair with the highest work of separation less the cost of its two cuts, which is the potential's less what the bare slabs gain in DFT.", "check_against_measurements": {"summary": "The works were compared with published values for 30 pairs. The 6 pairs of solid elements, whose values rest on estimated surface energies, were 0.27 J/m² off (root mean square), but the 24 of a metal on a carbide, nitride or boride, mostly measured as liquid drops and then raised by 28% (the median by which the solid metals' calculated surface energies exceed their liquids' measured surface tensions), were 1.3 J/m² too high on average, and their differences hardly beat predicting none (1.15 against 1.26 J/m²). The work functions of 41 faces, nearly all of elements, were 0.31 eV off, and 0.11 eV too low on average. Works between other compounds, and the distance, are unchecked. About a fifth of the library was added after this comparison: most of its magnets, ordered alloys and semimetals, every crystal of over 24 atoms, and those with Pr, Nd or a noble gas.", "properties": {"work of separation": {"bar": "missed, with an error in a change of 1.18 J/m², against a bar of 0.45 and 1.44 for predicting no change", "least_change_taken_as_resolved": "1.45 J/m²"}, "contact potential": {"bar": "missed, with an error in a change of 0.41 eV, against a bar of 0.30 and 0.82 for predicting no change", "least_change_taken_as_resolved": "0.45 eV"}}}, "warnings": ["Nothing tests how far the two crystals would react in time, or whether this interface could be grown. Other faces, endings or oxygen contents can give very different values."], "caution": "Some of these results are doubtful; see the notes after them.", "substrate": {"formula": "PtSe2", "space_group": "P-3m1", "lattice_lengths_A": [3.73, 3.73, 5.346], "face": "(0001)", "cells_in_the_ending": 1, "outer_planes_before_relaxing": "Se, Pt at 1.3 Å, Se at 2.6 Å", "on_the_relaxed_bare_face": "each element's outermost atom lies at a depth of 0.0 Å for Se and 1.3 Å for Pt", "bare_work_function_eV": 4.95}, "film": {"formula": "PdHg", "space_group": "P4/mmm", "lattice_lengths_A": [3.03, 3.03, 3.791], "face": "(110)", "cells_in_the_ending": 1, "outer_planes_before_relaxing": "PdHg, PdHg at 2.1 Å", "on_the_relaxed_bare_face": "each element's outermost atom lies at a depth of 0.0 Å for Hg and 0.4 Å for Pd", "note": "The lattice lengths are the unstrained crystal's, and the bare levels the strained film's.", "bare_work_function_eV": 4.48}, "fit": "3 cells of PdHg(110) on 4 of PtSe₂(0001), with [001] along [11-20], in 48.2 Å² and 72 atoms; the film is strained by +0.5% and −1.6% in the plane and +0.9% along its normal", "values": {"work_of_separation_J_per_m2": 0.89, "shortest_distance_across_A": 2.59, "contact_potential_eV": -0.46}, "standard_errors": {"contact_potential_eV": 0.18}, "definitions": {"work_of_separation_J_per_m2": "The energy to part the interface into two relaxed slabs, with the film still strained.", "shortest_distance_across_A": "The shortest distance between an atom of the substrate and one of the film.", "contact_potential_eV": "The film's work function less the substrate's, on the bare faces that join.", "standard_errors": "Rough allowances for tied endings, a field in a slab, charge in r²SCAN's bands or a semimetal's gap on the k-mesh. They aren't statistical, and leave out the method's own error."}, "search": ["the learned potential PET-MAD, with D3's dispersion, relaxed 32 placings, and has a work of separation of 0.87 J/m² for this one", "PtSe₂ ends, before relaxing and in one cell of its face, in Se, Pt at 1.3 Å, Se at 2.6 Å", "PdHg ends, before relaxing and in one cell of its face, in PdHg, PdHg at 2.1 Å", "PdHg's (110) is (100) on the fcc-like axes that are often used for it"], "other_endings": [], "bonding": "shortest distance across 2.59 Å (Pd–Se, the film's atom first); contacts within 1.17 times their covalent radii and 0.7 Å of both atoms' shortest: Pd–Se 6.2 per nm² at 2.59–2.74 Å, Hg–Se 2.1 per nm² at 2.74 Å", "structure": {"cell_A": [[3.73, 0.0, 0.0], [0.0, 12.922, 0.0], [0.0, 0.0, 40.32]], "symbols": "Se Pt Se Se Pt Se Se Pt Se Se Pt Se Se Pt Se Se Pt Se Se Pt Se Se Pt Se Se Pt Se Se Pt Se Se Pt Se Se Pt Se Pd Hg Pd Hg Pd Hg Pd Hg Pd Hg Pd Hg Pd Hg Pd Hg Pd Hg Pd Hg Pd Hg Pd Hg Pd Hg Pd Hg Pd Hg Pd Hg Pd Hg Pd Hg", "substrate_atoms": 36, "positions_from_the_learned_potential_A": [[1.87, 1.08, 6.84], [0.01, 12.92, 8.14], [0.0, 2.15, 9.43], [1.87, 1.08, 12.13], [0.0, 0.0, 13.43], [0.0, 2.15, 14.73], [1.88, 1.06, 17.25], [0.02, 0.02, 18.6], [0.01, 2.18, 19.77], [0.01, 4.31, 6.84], [1.87, 3.23, 8.14], [1.87, 5.38, 9.43], [3.73, 4.31, 12.13], [1.87, 3.23, 13.43], [1.87, 5.38, 14.73], [0.0, 4.42, 17.34], [1.87, 3.25, 18.54], [1.89, 5.23, 20.09], [1.87, 7.54, 6.84], [0.01, 6.46, 8.14], [0.0, 8.61, 9.43], [1.87, 7.54, 12.13], [3.73, 6.46, 13.43], [0.0, 8.61, 14.73], [1.84, 7.57, 17.6], [3.71, 6.46, 18.86], [3.64, 8.63, 20.22], [0.01, 10.77, 6.84], [1.87, 9.69, 8.14], [1.87, 11.84, 9.43], [3.73, 10.77, 12.13], [1.87, 9.69, 13.43], [1.87, 11.85, 14.73], [3.71, 10.72, 17.49], [1.83, 9.72, 18.86], [1.9, 12.03, 20.04], [2.21, 10.84, 33.13], [0.35, 0.07, 33.48], [2.21, 0.07, 31.13], [0.35, 10.84, 31.1], [2.22, 10.84, 28.97], [0.35, 0.07, 28.98], [2.21, 0.08, 26.81], [0.35, 10.85, 26.83], [2.21, 10.84, 24.71], [0.33, 0.08, 24.64], [2.17, 12.91, 22.5], [0.34, 10.81, 22.49], [2.21, 6.53, 33.13], [0.35, 8.68, 33.48], [2.21, 8.68, 31.13], [0.35, 6.53, 31.1], [2.22, 6.53, 28.97], [0.35, 8.68, 28.98], [2.23, 8.69, 26.84], [0.35, 6.52, 26.84], [2.22, 6.53, 24.73], [0.38, 8.69, 24.71], [2.27, 8.68, 22.59], [0.36, 6.56, 22.54], [2.21, 2.23, 33.13], [0.35, 4.38, 33.48], [2.21, 4.38, 31.13], [0.35, 2.22, 31.1], [2.22, 2.22, 28.97], [0.35, 4.38, 28.98], [2.21, 4.36, 26.82], [0.34, 2.22, 26.8], [2.2, 2.22, 24.61], [0.33, 4.36, 24.66], [2.19, 4.46, 22.53], [0.35, 2.23, 22.46]], "relaxed_positions_A": [[1.87, 1.08, 6.84], [0.01, 12.92, 8.14], [0.0, 2.15, 9.43], [1.87, 1.08, 12.13], [0.0, 0.0, 13.43], [0.0, 2.15, 14.73], [1.88, 1.06, 17.23], [0.01, 0.02, 18.57], [0.0, 2.17, 19.77], [0.01, 4.31, 6.84], [1.87, 3.23, 8.14], [1.87, 5.38, 9.43], [3.73, 4.31, 12.13], [1.87, 3.23, 13.43], [1.87, 5.38, 14.73], [-0.0, 4.42, 17.34], [1.86, 3.25, 18.53], [1.89, 5.23, 20.1], [1.87, 7.54, 6.84], [0.01, 6.46, 8.14], [0.0, 8.61, 9.43], [1.87, 7.54, 12.13], [3.73, 6.46, 13.43], [0.0, 8.61, 14.73], [1.84, 7.57, 17.62], [3.72, 6.46, 18.87], [3.64, 8.65, 20.25], [0.01, 10.77, 6.84], [1.87, 9.69, 8.14], [1.87, 11.84, 9.43], [3.73, 10.77, 12.13], [1.87, 9.69, 13.43], [1.87, 11.85, 14.73], [3.71, 10.7, 17.49], [1.83, 9.72, 18.87], [1.88, 12.03, 20.04], [2.21, 10.83, 33.12], [0.35, 0.06, 33.47], [2.21, 0.06, 31.12], [0.35, 10.83, 31.09], [2.22, 10.83, 28.96], [0.35, 0.06, 28.96], [2.21, 0.08, 26.8], [0.35, 10.85, 26.82], [2.21, 10.84, 24.71], [0.33, 0.07, 24.63], [2.17, 12.91, 22.51], [0.34, 10.8, 22.53], [2.21, 6.52, 33.12], [0.35, 8.67, 33.47], [2.21, 8.67, 31.12], [0.35, 6.52, 31.09], [2.22, 6.52, 28.96], [0.35, 8.67, 28.96], [2.23, 8.68, 26.84], [0.35, 6.51, 26.83], [2.22, 6.52, 24.74], [0.38, 8.69, 24.72], [2.27, 8.66, 22.62], [0.37, 6.55, 22.57], [2.21, 2.22, 33.12], [0.35, 4.37, 33.47], [2.21, 4.37, 31.12], [0.35, 2.21, 31.09], [2.22, 2.21, 28.96], [0.35, 4.37, 28.96], [2.21, 4.35, 26.81], [0.34, 2.21, 26.79], [2.2, 2.21, 24.63], [0.34, 4.35, 24.66], [2.2, 4.45, 22.55], [0.35, 2.22, 22.48]], "largest_force_eV_per_A": 0.018}, "notes_on_the_results": {"warnings": ["PtSe₂ has few states at its Fermi level, which its faces, strain or doping can therefore move, and it's calculated without spin–orbit coupling. On this k-mesh its slab shows a gap of 0.36 eV, within which that level is unsure, and the standard errors allow half of it.", "The calculated cell of PtSe₂ differs in shape from its measured one by over 5%, so the fit and the strains may not be the real crystal's."]}, "run_times": ["structure search with the learned potential PET-MAD and D3 (72 atoms): 82 s on 16 vCPUs (Intel Xeon).", "r²SCAN+rVV10 relaxation of a slab in our DFT code, 3 runs (36 to 72 atoms): 26 to 216 s each on 16 vCPUs (Intel Xeon).", "r²SCAN+rVV10 single point of a slab in our DFT code (72 atoms): 403 s on 60 vCPUs (Intel Xeon).", "r²SCAN+rVV10 single point of a slab in our DFT code, 2 runs (36 atoms): 209 to 282 s each on 16 vCPUs (Intel Xeon)."]}